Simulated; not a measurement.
{"material": "5 layers of BN, stacked as Ab Bc Ab Ca Ab", "series": ["5 layers of BN: the stacking changes"], "method": "Plane-wave PAW DFT in VASP, with static nuclei and a dipole correction, for a free-standing stack. It's relaxed in r²SCAN+rVV10 at 550 eV and 15×15 k-points, and again in each of rev-vdW-DF2, optB86b-vdW and LDA, on that method's own lattice. The lattice is the lone layer's. HSE06-D3(BJ) gives single points on the r²SCAN+rVV10 structures, at 450 eV and 12×12 k-points. Levels are generalised Kohn–Sham ones, on the mesh and the lines of symmetry, or for HSE06 on its mesh and at the main method's edges and valleys. Spin–orbit coupling is left out unless it's named, and starts with spin were tried in r²SCAN+rVV10. Each layer's type of structure is assumed, and it may never have been made in that form. The stacking is chosen, and keeps its threefold symmetry. It needn't be the lowest. The FFT grids are set by hand, so that compared runs share them, and VASP warns wherever one is under its accurate size.", "definitions": "A stacking's letters are its planes' sites from the bottom, with capitals for the anions and a space between layers. Two layers are parallel if the sites run the same way from the first plane of each to its second. The binding energy is against the layers alone on the same lattice, per area of one interface, and a spacing is between the facing planes of atoms. The potential's step is the electrostatic potential in the vacuum above less that below, and so is positive where the dipole points up. An electron's vacuum level is that much higher below than above. The polarisation is the dipole per area, which is ε₀ times the step. The moved electrons are those that cross the middle of a gap as the layers are put together.", "known_errors": ["Against measurements, r²SCAN+rVV10's mean absolute error, as a share of their mean, is 16% for the steps of BN's and four dichalcogenides' parallel stacks of 2 to 6 layers (chiefly Wang et al., arXiv:2108.07659, and Cao et al., arXiv:2407.20303; 14 values, mostly too low; 18% in changes between like cases, with 13 of 16 the right way; mark met); 0.3% for hexagonal layers' lattice constants, against their bulk crystals' (11 values, mostly too high; 2.2% in changes between like cases, with 53 of 53 the right way; mark met); 1.6% for the distances between layers' middles, against their bulk crystals' (13 values, mostly too high; 3.4% in changes between like cases, with 67 of 67 the right way; mark met). The marks are our own, and were set beforehand.", "r²SCAN+rVV10's steps are 10% off measured ones in bilayers and 20% in thicker stacks, for BN and dichalcogenides. It puts MoS₂'s above those of WS₂, MoSe₂ and WSe₂, where the one study of all four puts it lowest.", "The LDA has no long-range dispersion. Its binding energies in an early sample of bilayers differ from r²SCAN+rVV10's by 34% (144 cases, mostly below, and 50% at worst).", "Band edges and gaps weren't checked against measurements. These methods' gaps, HSE06's included, are usually under a free layer's quasiparticle gap."], "layers": [{"layer": "BN", "structure": "a flat honeycomb", "r²SCAN+rVV10": {"own_lattice_constant_A": 2.498, "strain_percent": 0.0, "size_of_its_own_step_V": 0.0}}], "each_layer_against_the_one_below": ["parallel", "parallel", "parallel", "parallel"], "lattice_constant_A": {"r²SCAN+rVV10": 2.498, "rev-vdW-DF2": 2.509, "optB86b-vdW": 2.51, "LDA": 2.489}, "binding_energy_meV_per_A2": {"r²SCAN+rVV10": 21.53, "LDA": 10.29}, "spacings_from_the_bottom_A": {"r²SCAN+rVV10": [3.277, 3.263, 3.262, 3.275], "rev-vdW-DF2": [3.272, 3.261, 3.259, 3.269], "optB86b-vdW": [3.258, 3.25, 3.247, 3.255], "LDA": [3.227, 3.232, 3.229, 3.224]}, "potential's_step_mV": {"r²SCAN+rVV10": -8.9, "rev-vdW-DF2": -8.0, "optB86b-vdW": -6.7, "LDA": 3.6, "HSE06-D3(BJ)": -8.8}, "methods_agree_on_its_sign": "no", "polarisation_pC_per_m": {"r²SCAN+rVV10": -0.079, "rev-vdW-DF2": -0.071, "optB86b-vdW": -0.059, "LDA": 0.032, "HSE06-D3(BJ)": -0.078}, "rise_of_the_mean_potential_at_the_atoms_from_each_layer_to_the_next_mV": {"r²SCAN+rVV10": [139.0, -118.4, -122.6, 90.2], "rev-vdW-DF2": [157.1, -134.1, -137.8, 103.0], "rev-vdW-DF2 with spin–orbit coupling": [157.1, -134.1, -137.8, 102.9], "optB86b-vdW": [157.0, -138.7, -141.6, 112.5], "LDA": [157.4, -141.6, -142.7, 126.4], "HSE06": [129.7, -113.6, -115.2, 87.8]}, "electrons_moved_up_across_each_gap_1e12_per_cm2": {"r²SCAN+rVV10": [-3.29, 3.22, 3.26, -2.99]}, "gap_eV": {"r²SCAN+rVV10": 4.809, "rev-vdW-DF2": 4.183, "rev-vdW-DF2 with spin–orbit coupling": 4.183, "optB86b-vdW": 4.193, "LDA": 4.063, "HSE06": 5.555}, "valence_and_conduction_edges_against_the_vacuum_above_eV": {"r²SCAN+rVV10": [-6.019, -1.21], "rev-vdW-DF2": [-5.952, -1.77], "rev-vdW-DF2 with spin–orbit coupling": [-5.952, -1.77], "optB86b-vdW": [-5.916, -1.723], "LDA": [-6.033, -1.97], "HSE06": [-6.554, -0.999]}, "their_places": {"r²SCAN+rVV10": ["0.95 of the way from Γ to K, with 0%, 0%, 7%, 79% and 14% on the layers from the bottom", "M, with 7%, 48%, 28%, 13% and 3% on the layers from the bottom"], "rev-vdW-DF2 with spin–orbit coupling": ["0.98 of the way from Γ to K, with 0%, 0%, 2%, 93% and 5% on the layers from the bottom", "M, with 8%, 51%, 27%, 12% and 2% on the layers from the bottom"], "HSE06": ["0.95 of the way from Γ to K, with 0%, 0%, 8%, 76% and 16% on the layers from the bottom", "M, with 8%, 46%, 28%, 14% and 3% on the layers from the bottom"]}, "r²SCAN+rVV10_structure": {"cell_A": [[2.1632, -1.2489, 0.0], [2.1632, 1.2489, 0.0], [0.0, 0.0, 27.0]], "fractional_positions": {"N": "0.0000 0.0000 0.2578; 0.3333 0.3333 0.3792; 0.0000 0.0000 0.5000; 0.6667 0.6667 0.6208; 0.0000 0.0000 0.7422", "B": "0.3333 0.3333 0.2579; 0.6667 0.6667 0.3792; 0.3333 0.3333 0.5000; 0.0000 0.0000 0.6208; 0.3333 0.3333 0.7421"}}, "run_times": ["r²SCAN+rVV10 relaxation in VASP, 3 runs (2 atoms): 38 to 86 s each on 8 vCPUs (AMD EPYC).", "r²SCAN+rVV10 relaxation in VASP (10 atoms): 429 s on 16 vCPUs (AMD EPYC).", "r²SCAN+rVV10 single point and bands in VASP (10 atoms): 131 s on 32 vCPUs (AMD EPYC).", "rev-vdW-DF2 relaxation in VASP, 3 runs (2 to 10 atoms): 40 to 773 s each on 8 vCPUs (AMD EPYC).", "rev-vdW-DF2 single point and bands in VASP (10 atoms): 175 s on 16 vCPUs (Intel Xeon).", "rev-vdW-DF2 single point and bands with spin–orbit coupling in VASP (10 atoms): 784 s on 32 vCPUs (AMD EPYC).", "optB86b-vdW relaxation in VASP, 3 runs (2 to 10 atoms): 53 to 731 s each on 8 vCPUs (AMD EPYC).", "optB86b-vdW single point and bands in VASP (10 atoms): 121 s on 16 vCPUs (AMD EPYC).", "LDA relaxation in VASP, 3 runs (2 to 10 atoms): 17 to 354 s each on 8 vCPUs (AMD EPYC).", "LDA single point and bands in VASP (10 atoms): 129 s on 16 vCPUs (AMD EPYC).", "r²SCAN+rVV10 single points with spin in VASP (10 atoms): 387 s on 16 vCPUs (AMD EPYC).", "r²SCAN+rVV10 single points of the layers, together and alone, in VASP (10 atoms): 332 s on 16 vCPUs (Intel Xeon).", "HSE06-D3(BJ) single point in VASP (10 atoms): 446 s on 32 vCPUs (AMD EPYC)."]}